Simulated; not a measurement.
{"formula": "VMoTe4", "space_group": "P-6m2", "property": "effective masses", "method": {"name": "r²SCAN+rVV10 without spin–orbit coupling or phonons, as the bare bands' conductivity masses, averaged over each edge's carriers at 300 K", "program": "The DFT code and BoltzTraP2 26.3.1", "known_error": "We have no test on magnets, whose masses depend strongly on the functional."}, "notes": ["A carrier's mass is the harmonic mean over directions.", "The distance to the next band is the least at one k-point, among the states within 0.1 eV of the edge.", "A density-of-states mass is that of one band with both spins which would hold as many carriers.", "Spin–orbit coupling on its heavy atoms can change the masses markedly.", "The moments are held in their order, which a real crystal may have lost at 300 K. Another order, even of nearly the same energy, can halve or double a heavy mass.", "Values are capped at 50 mₑ. A heavier mass is only rough, and the interpolation's noise can make it far too light.", "The remaining notes are on the crystal's structure and ground state.", "r²SCAN+rVV10 can choose the wrong magnetic order, or give one to a crystal that really has none."], "caution": "Some of these results are doubtful; see the notes after them.", "values": {"electron_mass_mₑ": 1.4, "electron_masses_by_direction_mₑ": {"in the ab plane": 0.94, "along c": "over 50"}, "electron_density_of_states_mass_mₑ": 1.9, "effective_density_of_conduction_states_at_300_K_per_cm3": 6.7e+19, "conduction_bottom_at": "K", "distance_to_the_next_conduction_band_of_its_spin_eV": 0.69, "distance_to_the_conduction_bottom_of_the_other_spin_eV": 0.1, "hole_mass_mₑ": 1.6, "hole_masses_by_direction_mₑ": {"in the ab plane": 1.8, "along c": 1.3}, "hole_density_of_states_mass_mₑ": 1.4, "effective_density_of_valence_states_at_300_K_per_cm3": 4.2e+19, "valence_top_at": "A", "distance_to_the_next_valence_band_of_its_spin_eV": 0.13, "distance_to_the_valence_top_of_the_other_spin_eV": 0.02}, "structure": {"cell": {"a": 3.571, "c": 14.067}, "sites": [["V", "1a", 0, 0, 0], ["Mo", "1d", "1/3", "2/3", 0.5], ["Te", "2g", 0, 0, 0.3732], ["Te", "2h", "1/3", "2/3", 0.1239]], "relaxed_in": "r²SCAN+rVV10", "starting_structure": "a calculated one from the Open Quantum Materials Database"}, "ground_state": {"method": "r²SCAN+rVV10", "program": "dft", "energy_above_hull_meV_per_atom": 70, "magnetic_order": "ferromagnetic", "kind_of_order_is_decided_in_this_method": false}, "notes_on_the_results": {"notes": ["Electrons, whose edge lies at K: 0.94 mₑ in the ab plane and over 500 along c, with a harmonic mean of 1.40. Their density-of-states mass, that of one band with both spins which would hold as many carriers as all their valleys do, is 1.92 mₑ. At the edge's own wavevector, the next band of its spin lies 0.82 eV higher. Among the states within 0.1 eV of the edge, that vertical distance falls to about 0.69 eV. The other spin's edge lies about 0.10 eV higher.", "The gap of these bands, 0.11 eV, is well under HSE06's, 0.47, but HSE06 can overstate the gaps of such compounds, so either may be the nearer.", "The real crystal may be a metal, without these band edges.", "The remaining notes are on the crystal's structure and ground state.", "The magnetic order is undecided, since the lowest states are too close to rank with confidence.", "Calculated moments can open a gap as narrow as this crystal's in one that is really a metal, as r²SCAN's do in TaSe₂, though a real gap may also be wider."]}, "run_times": {"this_property": ["r²SCAN+rVV10 single point with band energies, 5 runs (6 atoms, 484 k-points, spin-polarised): from 10 s (bands at 38 k-points) to 27 s (bands at 320 k-points) on 16 vCPUs (AMD EPYC), summing to 96 s.", "r²SCAN+rVV10 single point with band energies (6 atoms, 484 k-points, bands at 3 k-points, spin-polarised): 19 s on 4 vCPUs (AMD EPYC).", "BoltzTraP2, band interpolation and Boltzmann transport (6 atoms, 9 bands, 421 irreducible k-points): 31 s on 4 vCPUs (AMD EPYC).", "Together these used 29 vCPU-minutes."]}}